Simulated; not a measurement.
{"formula": "BaB2O4", "space_group": "R3c", "property": "refractive index and optical absorption", "method": {"name": "r²SCAN by independent particles, moved to HSE06's gap, without excitons, local fields, phonons or spin–orbit coupling", "program": "dft", "known_error": "In our tests on 54 crystals with direct gaps over 1.2 eV, it missed the refractive index measured below the gap by 3% on average, while Abbe numbers were about a quarter too high, and absorption near the edge was often only half the measured."}, "notes": ["The onsets share the error of HSE06's gap. In our tests on 19 crystals other than halides to which it gave over 6 eV, HSE06 missed the measured gap, mostly an edge of absorption, by 0.65 eV on average, and was usually too narrow.", "The remaining notes are on the crystal's structure and ground state.", "A real form can lie above another if it is made at high pressure or temperature. DFT can also misrank two forms, as r²SCAN puts rutile above anatase, and hcp Co above bcc.", "The gap in r²SCAN is typically 20 to 30% too narrow, by our tests."], "values": {"refractive_index_at_long_wavelengths": 1.63, "electronic_permittivity": 2.66, "refractive_index_at_589_nm": 1.64, "refractive_index_at_589_nm_by_polarisation": {"across c": 1.68, "along c": 1.58}, "birefringence_at_long_wavelengths": 0.089, "birefringence_at_589_nm": 0.093, "abbe_number": 67, "onset_of_direct_absorption_at_1_per_μm_eV": 7.15, "onset_above_band_gap_eV": 0.54, "onset_of_direct_absorption_at_10_per_μm_eV": 8.13, "direct_absorption_at_589_nm_per_μm": 0, "efficiency_of_an_ideal_solar_cell_0.5_μm_thick_by_direct_absorption_percent": 0.0}, "measured": ["The measured refractive index is 1.539, for light of 1,045 nm polarised along c (quoted by Sun et al., Molecules, 2023).", "The measured refractive index is 1.655, for light of 1,045 nm polarised in the basal plane (quoted by Sun et al., Molecules, 2023).", "An index that is measured with visible or near-infrared light lies above its long-wavelength limit, and the more so the nearer the light is to the gap.", "Measured: refractive index 1.66 (β, single crystal).", "Measured: refractive index 1.66 (β, single crystal, in the basal plane).", "Measured: refractive index 1.5525 (single crystal, at 589.3 nm, along c).", "Measured: refractive index 1.67 (single crystal).", "Measured: refractive index 1.67 (β, single crystal, in the basal plane, typical value).", "Measured: refractive index 1.58 (β, single crystal, at 354.7 nm, along c, 293 K).", "Measured: refractive index 1.669 (single crystal, at 633 nm, in the basal plane).", "Measured: size of the birefringence 0.11 (β).", "Measured: size of the birefringence 0.11 (β, single crystal, approximate).", "Measured: size of the birefringence 0.1126 (β, single crystal)."], "structure": {"cell": {"a": 12.57, "c": 12.701}, "sites": [["Ba", "18b", 0.0032, 0.3601, 0], ["B", "18b", 0.1232, 0.0221, 0.1382], ["B", "18b", 0.1296, 0.0426, 0.8761], ["O", "18b", 0.0218, 0.1186, 0.6357], ["O", "18b", 0.0413, 0.1241, 0.3782], ["O", "18b", 0.1417, 0.4288, 0.8116], ["O", "18b", 0.1696, 0.4177, 0.5374]], "relaxed_in": "r²SCAN", "starting_structure": "a measured one from the Crystallography Open Database"}, "ground_state": {"method": "r²SCAN", "program": "dft", "energy_above_hull_meV_per_atom": 8, "magnetic_order": "none"}, "notes_on_the_results": {"notes": ["Every transition is moved up by 1.14 eV, which makes the least direct gap 6.68 eV, as in HSE06. The band gap in HSE06 is 6.61 eV, and without phonons nothing is absorbed between the two.", "The transition across r²SCAN's least direct gap, at Γ, is forbidden or nearly so: its Kane energy 2|p|²/m is under 0.01 eV. The first transition at that point whose mean Kane energy is 1 eV or more lies 1.76 eV higher.", "Direct absorption that is under 1 per μm, but can still matter in a thick piece, begins at the least direct gap of 6.68 eV.", "The polarisations' onsets lie close together: their spread, from where one reaches 1 per μm to where all do, is 0.06 eV.", "Up to 14 eV, the mean ε₂, smoothed, has peaks of 3.5 at 9.3 eV, 3.5 at 11.4 eV and 2.1 at 13.2 eV.", "The remaining notes are on the crystal's structure and ground state.", "The crystal lies 8 meV per atom above another structure of this formula, one from our own calculations in space group P2_1/c."]}, "run_times": {"this_property": ["HSE06 single point with band energies (42 atoms, 3×3×3 k-mesh, bands at 1 k-point): 74 s on 16 vCPUs (AMD EPYC).", "r²SCAN single point with independent-particle optics, 2 runs (42 atoms, 54 k-points): 21 s (1 k-point for the optics, 116 empty bands) and 8.2 min (163 empty bands) on 16 vCPUs (AMD EPYC).", "Together these used 2.6 vCPU-hours."]}}